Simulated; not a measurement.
{"formula": "Sc4PI5", "space_group": "C2/m", "property": "orbital make-up of the electronic states", "method": {"name": "r²SCAN+rVV10, with Löwdin's projections of the states", "program": "our DFT code", "known_error": "In our tests on 61 crystals, our DFT code and VASP agreed within 0.05 eV on a centre and 1 point on a share nine times in ten, but another choice of orbitals often changes a share by 10 to 60% of itself, and typically moves a centre by 0.1 eV, or by 0.3 for an early metal's d and 0.7 for a metal's p."}, "notes": ["Our DFT code projects the states on free atoms' orbitals, made orthogonal by Löwdin's method, and our own script averages over energy, so counts and shares are approximate.", "A shell's centre is the mean energy of the middle 80% of its filled states, over all its element's atoms, and its marks are the means around their 10% and 90% points. Its count includes its share of the bonds, so a formally empty shell has one too.", "Energies are from the Fermi level, and states are counted down to −17 eV. A shell may have gaps between its marks, so its centre is a mean and needn't be a level. Weight in a distant band can pull a mark far out, and the centre too.", "Densities of states are of both spins, and are converged to about 5%, except beside narrow peaks and in dips. Those at the Fermi level are averaged over about 0.1 eV, so beside a steep edge they take in its tail.", "The rest of the states lies in shells that aren't named, such as most elements' outer s, or in no orbital, as between the atoms. Most metals' empty p shells aren't projected on, so their neighbours' counts and shares take in part of that weight.", "The d shell of Sc is wide enough to take in part of the neighbours' states, so its weight in the filled states and at the Fermi level can be too high.", "These states are calculated without spin–orbit coupling, which would split I 5p."], "values": {"filled_shells": {"Sc 3d": {"electrons_per_atom": 2.0, "centre_eV": -2.71, "lower_mark_eV": -7.6, "upper_mark_eV": -0.3}, "P 3p": {"electrons_per_atom": 4.0, "centre_eV": -3.91, "lower_mark_eV": -5.5, "upper_mark_eV": -3.4}, "I 5p": {"electrons_per_atom": 5.3, "centre_eV": -4.8, "lower_mark_eV": -6.2, "upper_mark_eV": -3.5}}, "states_at_the_fermi_level_per_eV_per_atom": 0.33, "mean_states_per_eV_per_atom_in_ranges_from_the_fermi_level": {"−1.5 to 0 eV": 0.27, "−0.3 to 0 eV": 0.35, "0 to 0.3 eV": 0.37, "0 to 1.5 eV": 0.93}, "shares_at_the_fermi_level_percent": {"Sc 3d": 87, "I 5p": 5, "the rest": 8}, "states_at_the_fermi_level_per_eV_per_atom_of_its_element": {"Sc 3d": 0.73, "P 3p": 0.015, "I 5p": 0.031}}, "structure": {"cell": {"a": 18.134, "b": 3.955, "c": 8.197, "beta": 102.93}, "sites": [["Sc", "4i", 0.1391, 0, 0.0706], ["Sc", "4i", 0.5005, 0, 0.1997], ["P", "2a", 0, 0, 0], ["I", "2c", 0, 0, 0.5], ["I", "4i", 0.331, 0, 0.1711], ["I", "4i", 0.3343, 0, 0.6631]], "relaxed_in": "r²SCAN+rVV10", "starting_structure": "a calculated one from the Alexandria database"}, "ground_state": {"method": "r²SCAN+rVV10", "program": "our DFT code", "energy_above_hull_meV_per_atom": 7, "magnetic_order": "none"}, "notes_on_the_results": {"notes": ["Within 1.5 eV of the Fermi level the density of states, per eV and atom and averaged over about 0.1 eV, is highest (1.72) at +1.40 eV. Unaveraged, it is under 0.002, as in a gap or a very light band, from about −2.74 to −1.14 eV."]}, "run_times": {"this_property": ["Our DFT code, r²SCAN+rVV10 single point with density of states (10 atoms, 405 k-points, 2,601-point k-mesh for the density of states): 2.5 min on 16 vCPUs (Intel Xeon)."]}}